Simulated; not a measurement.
{"formula": "ScNi4P3", "space_group": "P4/mmm", "property": "electric field gradients and quadrupole couplings", "method": {"name": "r²SCAN", "program": "our DFT code", "known_error": "In our tests on 74 crystals, 83 quadrupole couplings of various elements lay typically 10% from the measured ones, and within 25% four times in five, though small ones can be far off."}, "notes": ["The gradients are for atoms at rest. Vzz is the tensor's principal value of largest size. A coupling is the size of eQVzz/h, for the isotope's tabulated quadrupole moment Q (Stone, IAEA, INDC(NDS)-0833, 2021). A site's number counts its element's sites in the structure's order.", "The gradient at Ni is less sure than the known error says. In our repeats of gradients over 0.3 × 10²¹ V/m² that passed our other checks, our DFT code's and VASP's sizes differed by over a quarter at 17 of 48 sites of Ni and 12 of 44 of Ir, against 4% of all others."], "caution": "Some of these results are doubtful; see the notes after them.", "structure": {"cell": {"a": 3.727, "c": 7.171}, "sites": [["Sc", "1a", 0, 0, 0], ["Ni", "4i", 0, 0.5, 0.319], ["P", "1b", 0, 0, 0.5], ["P", "2h", 0.5, 0.5, 0.153]], "relaxed_in": "r²SCAN", "starting_structure": "a calculated one from the Alexandria database"}, "values": {"sites": {"Sc": {"Vzz_1e21_V_per_m2": -0.72, "asymmetry": 0.0, "Vzz_axis": "along c", "isotope": "45Sc", "quadrupole_coupling_size_MHz": 3.84, "highest_NQR_line_MHz": 0.824}, "Ni": {"Vzz_1e21_V_per_m2": -1.74, "asymmetry": 0.67, "isotope": "61Ni", "quadrupole_coupling_size_MHz": 6.83, "highest_NQR_line_MHz": 3.66}, "P1": {"Vzz_1e21_V_per_m2": 2.41, "asymmetry": 0.0}, "P2": {"Vzz_1e21_V_per_m2": 4.17, "asymmetry": 0.0}}}, "ground_state": {"method": "r²SCAN", "program": "our DFT code", "energy_above_hull_meV_per_atom": 22, "magnetic_order": "none"}, "notes_on_the_results": {"notes": ["At Ni, P1 and P2, a coarser mesh of k-points may change the gradient by up to a quarter, or by 0.04 × 10²¹ V/m² where it is small."]}, "run_times": {"this_property": ["Our DFT code, r²SCAN single point with electric field gradients (8 atoms, 3,872 k-points): 12 s on 16 vCPUs (AMD EPYC).", "Our DFT code, r²SCAN single point with electric field gradients (8 atoms, 1,728 k-points): 23 s on 4 vCPUs (AMD EPYC).", "Together these used 4.7 vCPU-minutes."]}}